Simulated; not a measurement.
{"step": "SiH2F* → SiH2* + F*", "face": "Ir(111)", "about": "Part of a network of reactions for the thermal atomic layer deposition of Ir on itself. The slab was cut from the crystal at rev-vdW-DF2's lattice (a = 3.859 Å), and is 11.1 Å thick, with its lowest 67% of atoms held. In rev-vdW-DF2's tests of this slab with Cl, CO and an adatom, a finer k-mesh than the energies' moved an energy of adsorption by up to 0.02 eV (1.0%), a wider cell (where the site was the same) by 0.05 eV (2.3%), and more held layers by 0.06 eV (2.9%), where the percentages are of those energies' mean size.", "method": "Plane-wave PAW DFT in our DFT code. rev-vdW-DF2 made the structures and vibrations, from starts that learned potentials proposed, and r²SCAN+rVV10, optB88-vdW and RPBE are single points on those structures. optB88-vdW is close kin to rev-vdW-DF2, so their agreement shows little, and RPBE has no dispersion, so it binds large fragments too weakly. A star marks what is adsorbed. Each fragment is alone in its cell on a clean face, where a film that grows is crowded and rough. Energies are electronic, with no zero-point energy unless they say so. The slab is Ir96, with its lowest 64 atoms held, in a cell of 1.03 nm² by 27.5 Å, with a dipole correction. Its k-mesh is 2×2 shifted for structures and 3×3 shifted for energies, which are extrapolated from a Gaussian smearing of 0.2 eV. Each energy had a search for lower electronic states. rev-vdW-DF2's also tested for a magnet, and the other methods have spin only where it found one. Reactants and products are each at their lowest found, and apart, from runs that aren't among those timed here.", "search": "The learned potential PET-MAD began 36 scans and 80 guesses with the bonds half made, and refined the lowest.", "known_errors": ["Against 9 binding energies of H, O and small molecules on Ru, Rh and Ir, derived from measurements, the mean absolute error was 0.33 eV (29% of the mean size) in rev-vdW-DF2, 0.49 (43%) in r²SCAN+rVV10, 0.33 (29%) in optB88-vdW and 0.29 (25%) in RPBE. In rev-vdW-DF2, all of them were too strong. RPBE's error is mostly that of NH₃ and two alkanes, which it binds too weakly or not at all. In rev-vdW-DF2, 7 differences between them of over 0.2 eV (0.61 on average) were 25% off, and 100% had the right sign. So rev-vdW-DF2 missed our pass mark (0.2 eV and 25%, with differences under 50% off and 85% right in sign). Trends between faces are barely tested. No measured case had a halogen, a precursor or a large ligand, or was on Mo or a compound.", "A random 162 steps were searched again on PET-MAD alone, about three times as hard and from another seed. In rev-vdW-DF2 its top was over 0.1 eV lower (about 14% of a typical barrier) in 24, and that much higher in 11. Only 10 of the lower ones were converged saddles that lead to the products, and those were at most 0.5 eV lower.", "As a test of the program alone, VASP made r²SCAN+rVV10 single points on the same structures for 1099 steps of smaller fragments without spin. Its barriers differed from our DFT code's by a mean 0.004 eV (0.6% of their mean size), and by at most 0.03."], "outcome": "Its barrier is unknown, which doesn't show that the step is slow. The search with the potential found no path from these reactants to these products.", "reaction_energy_eV": {"rev-vdW-DF2": 0.89, "r²SCAN+rVV10": 0.84, "optB88-vdW": 0.97, "RPBE": 0.99, "range": "0.15 eV, 16% of their mean size (0.13 eV without RPBE)", "signs": "agree"}, "run_times": ["a search for a fragment's poses with the learned potential PET-MAD (100 atoms): 268 s on 16 vCPUs (AMD EPYC).", "a search for a step's saddles with the learned potential PET-MAD (100 atoms): 5,200 s on 16 vCPUs (Intel Xeon)."]}